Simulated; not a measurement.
{"formula": "TaAgAl2", "space_group": "P4/mmm", "property": "plasma frequency and Fermi velocity", "method": {"name": "r²SCAN", "program": "The DFT code and BoltzTraP2 26.3.1", "known_error": "In our tests on 28 metals, its plasma frequencies missed the measured ones by 13% in the median and were mostly too high, most of all in the magnets Fe and FeSn, at 1.7 and 2.6 times the measured."}, "notes": ["BoltzTraP2 interpolated the bands from 693 irreducible k-points. The sums over the Fermi surface are at 300 K, without spin–orbit coupling. The plasma frequency is Drude's, unscreened. All electrons are taken to have one mean free path λ, which isn't calculated. Correlations that make electrons heavier are left out."], "structure": {"cell": {"a": 2.843, "c": 8.101}, "sites": [["Ta", "1a", 0, 0, 0], ["Ag", "1b", 0, 0, 0.5], ["Al", "2h", 0.5, 0.5, 0.2497]], "relaxed_in": "r²SCAN", "starting_structure": "a calculated one from the Alexandria database"}, "values": {"plasma_frequency_eV": 4.29, "rms_fermi_velocity_1e5_m_per_s": 6.72, "resistivity_times_mean_free_path_1e-16_ohm_m2": 18.9, "lowest_plasma_frequency_eV": 4.01, "highest_plasma_frequency_eV": 4.42, "resistivity_times_mean_free_path_along_best_axis_1e-16_ohm_m2": 17.7, "resistivity_times_mean_free_path_along_worst_axis_1e-16_ohm_m2": 21.9}, "ground_state": {"method": "r²SCAN", "program": "dft", "energy_above_hull_meV_per_atom": 107, "magnetic_order": "none"}, "notes_on_the_results": {"notes": ["The plasma frequency is 4.42 eV in the ab plane and 4.01 along c, with a root mean square of 4.29. On their own k-mesh, these sums have 0.25 states per eV and atom at the Fermi level.", "The resistivity times λ is 17.7 × 10⁻¹⁶ Ω m² in the ab plane and 21.9 along c, with a harmonic mean of 18.9."]}, "run_times": {"this_property": ["r²SCAN single point with band energies, 5 runs (4 atoms, 726 k-points): from 13 s (bands at 115 k-points) to 19 s (bands at 693 k-points) on 4 vCPUs (Intel Xeon), summing to 79 s.", "BoltzTraP2, band interpolation and Boltzmann transport, 3 runs (4 atoms, 4 bands): from 10 s (288 irreducible k-points) to 18 s (693 irreducible k-points) on 4 vCPUs (AMD EPYC), summing to 40 s.", "Together these used 7.9 vCPU-minutes."]}}